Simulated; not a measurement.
{"formula": "Na3FeO3", "space_group": "P2_1/c", "property": "lattice thermal conductivity", "of": {"temperature_K": 300}, "method": {"name": "the phonons' Boltzmann equation with three-phonon, four-phonon and isotope scattering but none by spins, and wave-like tunnelling between branches, on forces from r²SCAN+U", "program": "The DFT code, phono3py 4.13 and FourPhonon 1.3, with our own scripts for the force constants", "known_error": "In our test of r²SCAN near 300 K on 44 crystals that are bonded in three dimensions, it lay typically 13% above single crystals' measured values and 50% above polycrystals', and one in ten was off by a factor of 2. None of those was a metal or a magnet, or held hydrogen."}, "notes": ["The conductivity is a mean over directions, for the perfect lattice as it is at 0 K, whether or not that survives to this temperature.", "The force constants were fitted to the forces in 36 randomly displaced supercells, with Born charges found by perturbation theory with PBEsol+U, on the crystal as relaxed in that, with a U of 3.5 eV on Fe.", "The forces are those of the antiferromagnetic state that was calculated, at 0 K. Heat that the spins carry is left out, and so is their scattering of phonons. That scattering would lower the lattice's part, above all where the spins are disordered. In our test at 300 K, MnF₂, MnO and MnTe, and NiO and Fe₂O₃ with a U, came out at 0.7 to 1.4 times their measured conductivities, but Cr₂O₃ at 3.4 times.", "The strongest bonds set the cubic forces' share, which says little of a loosely held atom.", "The carriers' medians are weighted by the heat that each mode carries, and that of the free path needn't be the product of the other two. These medians follow whichever modes still carry the heat, so more scattering can raise them.", "Branches are counted from the lowest at each wavevector.", "The phonons' mesh has 189 wavevectors, and a listed mode's share of the heat is that of all its equivalent wavevectors together. The modes nearest Γ also stand for the longer waves that the mesh misses, so their shares, and those of the lowest frequencies, depend on the mesh.", "Tunnelling between branches is in the conductivity, and is left out of the shares of the heat and of the medians.", "An element's sites are numbered in the order in which the structure lists them.", "The heat capacity and the diffusivity too are the vibrations' alone.", "Wavevectors q are in the reciprocal axes of the conventional cell.", "The remaining notes are on the crystal's structure and ground state.", "In our tests on oxides, the gap in r²SCAN with a U missed measured ones by 0.5 eV on average, and was about as often too wide as too narrow.", "r²SCAN+U can choose the wrong magnetic order, or give one to a crystal that really has none."], "values": {"conductivity_W_per_m_K": 2.9, "conductivity_by_axis_W_per_m_K": {"a": 3.3, "b": 2.3, "c": 3.6}, "principal_conductivities_W_per_m_K": [2.3, 2.8, 3.6], "isotopically_pure_conductivity_W_per_m_K": 2.9, "conductivity_in_100_nm_grains_W_per_m_K": 2.4, "conductivity_by_axis_within_one_100_nm_grain_W_per_m_K": {"a": 2.7, "b": 1.9, "c": 3.0}, "frequency_below_which_heat_is_carried_in_100_nm_grains_cm-1": {"50%": 73, "90%": 203}, "percent_of_heat_by_the_lowest_three_branches_in_100_nm_grains": 56, "lattice_thermal_diffusivity_mm2_per_s": 1.1, "isochoric_heat_capacity_MJ_per_m3_K": 2.57, "heat_carriers": {"median_free_path_nm": 18, "median_speed_km_per_s": 3.0, "median_lifetime_ps": 5.0, "percent_of_heat_capacity_that_carries_half_the_heat": 0.69}, "frequency_below_which_heat_is_carried_cm-1": {"50%": 61, "90%": 184}, "percent_of_heat_by_frequency_cm-1": {"0 to 50": 33, "50 to 75": 29, "75 to 100": 15, "100 to 125": 6, "125 to 150": 3, "150 to 175": 2, "175 to 200": 3, "200 to 225": 2, "225 to 250": 1, "over 250": 5}, "percent_of_heat_by_branch": {"1": 21, "2": 28, "3": 14, "4": 7, "5": 8, "6": 2, "7 to 84": 20}, "modes_that_carry_the_most_heat": [{"branch": 2, "at": "q = (1/9, 0, 0)", "equivalent_wavevectors": 2, "frequency_cm-1": 27, "speed_km_per_s": 3.6, "lifetime_ps": 53, "percent_of_heat": 5.7}, {"branch": 3, "at": "q = (1/9, 0, −1/7)", "equivalent_wavevectors": 2, "frequency_cm-1": 52, "speed_km_per_s": 6.1, "lifetime_ps": 12, "percent_of_heat": 4.0}, {"branch": 2, "at": "q = (1/9, 1/3, −1/7)", "equivalent_wavevectors": 4, "frequency_cm-1": 42, "speed_km_per_s": 3.4, "lifetime_ps": 13, "percent_of_heat": 2.6}, {"branch": 3, "at": "q = (0, 0, 1/7)", "equivalent_wavevectors": 2, "frequency_cm-1": 56, "speed_km_per_s": 5.7, "lifetime_ps": 8.9, "percent_of_heat": 2.5}, {"branch": 5, "at": "q = (1/9, 1/3, −1/7)", "equivalent_wavevectors": 4, "frequency_cm-1": 73, "speed_km_per_s": 5.2, "lifetime_ps": 4.6, "percent_of_heat": 2.1}, {"branch": 1, "at": "q = (1/9, 1/3, −1/7)", "equivalent_wavevectors": 4, "frequency_cm-1": 36, "speed_km_per_s": 3.0, "lifetime_ps": 13, "percent_of_heat": 2.0}, {"branch": 3, "at": "q = (1/9, 0, 0)", "equivalent_wavevectors": 2, "frequency_cm-1": 44, "speed_km_per_s": 5.8, "lifetime_ps": 7.5, "percent_of_heat": 2.0}, {"branch": 2, "at": "q = (1/9, 1/3, 0)", "equivalent_wavevectors": 4, "frequency_cm-1": 41, "speed_km_per_s": 3.4, "lifetime_ps": 10, "percent_of_heat": 2.0}], "heat_capacity_weighted_anharmonic_linewidth_percent_of_frequency": 3.3, "cubic_forces_at_classical_thermal_displacements_percent_of_harmonic": 22, "four_phonon_percent_of_heat_carrying_phonons_scattering": 11, "tunnelling_percent_of_conductivity": 22}, "structure": {"cell": {"a": 5.761, "b": 12.558, "c": 6.152, "beta": 121.88}, "sites": [["Na", "4e", 0.035, 0.0155, 0.2794], ["Na", "4e", 0.0559, 0.2209, 0.694], ["Na", "4e", 0.4292, 0.0955, 0.1413], ["Fe", "4e", 0.4166, 0.6642, 0.7427], ["O", "4e", 0.049, 0.6275, 0.5478], ["O", "4e", 0.3209, 0.0625, 0.6974], ["O", "4e", 0.4686, 0.7297, 0.0458]], "relaxed_in": "r²SCAN+U (U = 2.5 eV on Fe)", "starting_structure": "a measured one from the Crystallography Open Database"}, "ground_state": {"method": "r²SCAN+U", "program": "dft", "energy_above_hull_meV_per_atom": 0, "magnetic_order": "antiferromagnetic"}, "notes_on_the_results": {"notes": ["The direction of the lowest principal value lies along b.", "The conductivity would be 10% higher without four-phonon scattering, and unchanged in the relaxation-time approximation.", "Our own correction for the longest sound waves, which phono3py's mesh samples poorly, gives 13% of the conductivity.", "The grains' walls are taken to scatter every phonon. The conductivity in grains includes 0.64 W/(m K) of tunnelling, which was calculated again with the walls' scattering added to the modes' widths. The values by axis within one grain include tunnelling.", "Tunnelling isn't calculated again for the mean values without four-phonon scattering and with one isotope of each element, but is held at 0.64 W/(m K).", "By the fitted force constants, the lowest optical mode at Γ is 70 cm⁻¹, with 42% of its kinetic energy on Na (30% on Na2), 34% on Fe and 24% on O (14% on O3); and the lowest mode of the waves that double the cell, at q = (0, 1/2, 0), is 40 cm⁻¹, with 39% of its kinetic energy on Na (14% on Na2 and 13% on Na3), 33% on Fe and 28% on O (10% on O3). Under 40 cm⁻¹ the fit can be off by tens of cm⁻¹, and can hide a weak instability. A mode can be low because its atoms are heavy, so these shares needn't show which atom is held most loosely.", "A separate calculation of its harmonic spectrum, by frozen waves, found no imaginary mode at its own wavevectors."]}, "run_times": {"this_property": ["Drawing of randomly displaced supercells: 5 s on 4 vCPUs (AMD EPYC).", "r²SCAN+U single point, 40 runs (spin-polarised): from 22 s (168 atoms, 2 k-points) to 6.3 min (280 atoms, 4 k-points) on 16 vCPUs, summing to 61 min.", "PBEsol+U single point, 2 runs (56 atoms, spin-polarised): 28 s (48 k-points) and 30 s (12 k-points) on 16 vCPUs (Intel Xeon).", "PBEsol+U relaxation (56 atoms, 12 k-points, spin-polarised, 5 steps): 37 s on 16 vCPUs (Intel Xeon).", "PBEsol+U single point with band energies, 3 runs (56 atoms, 48 k-points, spin-polarised): from 27 s (bands at 21 k-points) to 58 s (bands at 10 k-points) on 16 vCPUs, summing to 2.2 min.", "PBEsol+U DFPT permittivity and Born charges with their ground state (56 atoms, 24 k-points, further k-points of its own for the field's response, spin-polarised): 5.2 min on 16 vCPUs (Intel Xeon).", "phono3py and FourPhonon, phonon Boltzmann transport with three-phonon scattering and randomly sampled four-phonon processes, after a fit of force constants to given forces (28 atoms, 189 three-phonon q-points): 10 min on 16 vCPUs (Intel Xeon).", "Together these used 21 vCPU-hours."]}}